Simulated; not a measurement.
{"formula": "Y2Pd3CuSn4", "space_group": "P-4m2", "property": "relaxed structure and formation energy", "method": {"name": "r²SCAN", "program": "dft", "known_error": "On alloys and other crystals with few anions or none in our tests, it missed measured formation enthalpies by 0.05 eV per atom and volumes by 1.5% on average. Its competing phases and elements may have used any of our builds. Put on one zero, their energies agreed within 0.13 meV per atom in nine of ten, but about one magnetic run in fifty ended in another state."}, "notes": ["The values with spin–orbit coupling rest on a further run, with no atom moved. All the others leave it out.", "The hull is built from a list of measured and predicted phases of these elements, in the same method. Most of those were relaxed by a learned potential and then loosely by DFT, which in a few left the potential's cell as it was.", "In our tests the cohesive energies of 22 transition metals missed by 0.4 eV per atom on average, and a compound carries its elements' errors in proportion.", "The states at the Fermi level are averaged over about 0.1 eV.", "A label such as Pd1 counts that element's sites, in the structure's order.", "The formation energy is relative to hcp Y (ferromagnetic in r²SCAN, unlike the real metal; the moments lower that metal by about 40 meV per Y atom), fcc Pd (ferromagnetic in r²SCAN, unlike the real metal; the moments lower that metal by about 10 meV per Pd atom), fcc Cu and grey Sn.", "Our list of phases has no other structure of this formula, so none was compared.", "r²SCAN puts grey tin, the reference for Sn, about 0.1 eV per atom too far below white tin, the metal (against the real difference in Mehl et al., arXiv:2010.07168). So a metal's formation energy can be about 0.1 eV too high for each Sn atom, as our fit to measured intermetallics also finds, with a wide scatter. That changes its energy above the hull only where elemental Sn is a competing phase."], "values": {"formation_energy_eV_per_atom": -0.651, "energy_above_hull_meV_per_atom": 52, "cohesive_energy_eV_per_atom": 4.4, "band_gap_eV": 0.0, "states_at_fermi_level_per_eV_per_atom": 0.42, "unenhanced_sommerfeld_coefficient_mJ_per_K2_per_mol_of_atoms": 0.99, "density_g_per_cm3": 8.07, "volume_Å3_per_atom": 21.31, "magnetic_order": "none", "formation_energy_with_spin_orbit_eV_per_atom": -0.648, "band_gap_with_spin_orbit_eV": 0.0, "states_at_fermi_level_with_spin_orbit_per_eV_per_atom": 0.42, "dimensions_of_bonding": 3, "is_polar": false, "nearest_neighbours_Å": {"Pd–Sn": 2.57, "Cu–Sn": 2.62, "Y–Sn": 3.31}, "neighbours": {"Y": "8 Sn (4 at 3.31 and 4 at 3.68 Å), 6 Pd (2 at 3.38 and 4 at 3.42 Å) and 2 Cu at 3.38 Å [1 more Sn at 3.99 Å]", "Pd1": "4 Sn at 2.62 Å, 4 Cu at 3.11 Å and 4 Y at 3.38 Å", "Pd2": "5 Sn (1 at 2.57 and 4 at 2.67 Å) and 4 Y at 3.42 Å", "Cu": "4 Sn at 2.62 Å, 4 Pd at 3.11 Å and 4 Y at 3.38 Å", "Sn1 and Sn2": "4 Pd at 2.67 Å, 4 Sn at 3.11 Å and 4 Y at 3.68 Å [distorted cuboctahedron]", "Sn3": "3 Pd (1 at 2.57 and 2 at 2.62 Å), 2 Cu at 2.62 Å and 4 Y at 3.31 Å"}, "lowest_mixture_of_other_formulas": [{"formula": "YPdSn", "space_group": "Pnma", "share_of_atoms": 0.375, "formation_energy_eV_per_atom": -0.989, "structure_is_from": "the Materials Project"}, {"formula": "PdSn", "space_group": "Pnma", "share_of_atoms": 0.35, "formation_energy_eV_per_atom": -0.503, "structure_is_from": "the Materials Project"}, {"formula": "Y3Cu4Sn4", "space_group": "Immm", "share_of_atoms": 0.275, "formation_energy_eV_per_atom": -0.567, "structure_is_from": "the Materials Project"}], "energy_above_that_mixture_meV_per_atom": 52}, "structure": {"cell": {"a": 4.395, "c": 11.033}, "sites": [["Y", "2g", 0, 0.5, 0.2329], ["Pd", "1a", 0, 0, 0], ["Pd", "2g", 0, 0.5, 0.6382], ["Cu", "1b", 0.5, 0.5, 0], ["Sn", "1c", 0.5, 0.5, 0.5], ["Sn", "1d", 0, 0, 0.5], ["Sn", "2g", 0, 0.5, 0.8713]], "relaxed_in": "r²SCAN", "before_relaxation": {"source": "a guess, made by putting other elements into a known structure and scaling its cell", "space_group": "P-4m2", "cell": {"a": 4.527, "c": 10.469}, "sites": [["Y", "2g", 0, 0.5, 0.2501], ["Pd", "1a", 0, 0, 0], ["Pd", "2g", 0, 0.5, 0.62], ["Cu", "1b", 0.5, 0.5, 0], ["Sn", "1c", 0.5, 0.5, 0.5], ["Sn", "1d", 0, 0, 0.5], ["Sn", "2g", 0, 0.5, 0.8702]]}}, "notes_on_the_results": {"notes": ["DFT reaches this structure both by itself and after a learned potential has taken the relaxation's first steps. No distortion of lower symmetry was looked for, except any that an order of spins or orbitals brings, so the crystal may be unstable against one.", "No lower state came from starting with parallel or opposed spins."]}, "run_times": {"relaxation_and_ground_state": ["The learned potential PET-MAD, first guess at the structure, which DFT may not use (10 atoms): 15 s on 4 vCPUs (AMD EPYC).", "r²SCAN single point, 10 runs: from 12 s (10 atoms, 144 k-points, light settings) to 52 s (20 atoms, 72 k-points, spin-polarised, light settings) on 4 vCPUs (AMD EPYC), summing to 4.5 min.", "r²SCAN single point, 2 runs (20 atoms, 72 k-points, spin-polarised, light settings): 26 to 28 s each on 16 vCPUs (AMD EPYC).", "r²SCAN relaxation (10 atoms, 196 k-points, 5 steps): 15 s on 16 vCPUs (AMD EPYC).", "r²SCAN relaxation (10 atoms, 72 k-points, 5 steps): 13 s on 4 vCPUs (AMD EPYC).", "r²SCAN single point with band energies (10 atoms, 200 k-points, bands at 121 k-points): 15 s on 16 vCPUs (AMD EPYC).", "r²SCAN single point with density of states (10 atoms, 147 k-points, 1,176-point k-mesh for the density of states): 15 s on 16 vCPUs (AMD EPYC).", "r²SCAN+SOC single point with density of states (10 atoms, 147 k-points, 1,176-point k-mesh for the density of states): 39 s on 16 vCPUs (AMD EPYC).", "Together these used 57 vCPU-minutes."]}}